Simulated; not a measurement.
{"formula": "YRhCu", "space_group": "P-6m2", "property": "Bader charges", "method": {"name": "r²SCAN, with Bader's analysis of the density", "program": "our DFT code", "known_error": "In our tests on over 100 crystals, our DFT code's and VASP's mean charges of an element differed by 0.01 e in the median, and by about 0.3 e at most, in perchlorates, where our DFT code's match a calculation with all the electrons."}, "notes": ["A Bader charge is not an oxidation state: in a salt it's usually smaller, and in an alloy it also counts how the atoms share the space.", "Our own script averages the atoms' charges, and gives any maximum of the density on a bond between two like atoms of a non-metal or metalloid to those atoms.", "Electrons between the atoms, as in an electride, count as an atom's unless the density has a maximum there."], "values": {"mean_charges_e": {"Y": 1.75, "Rh": -1.28, "Cu": -0.48}, "mean_basin_volumes_Å3": {"Y": 15.0, "Rh": 23.9, "Cu": 16.9}}, "structure": {"cell": {"a": 4.223, "c": 3.614}, "sites": [["Y", "1a", 0, 0, 0], ["Rh", "1d", "1/3", "2/3", 0.5], ["Cu", "1f", "2/3", "1/3", 0.5]], "relaxed_in": "r²SCAN", "starting_structure": "a calculated one from the Alexandria database"}, "ground_state": {"method": "r²SCAN", "program": "our DFT code", "energy_above_hull_meV_per_atom": 113, "magnetic_order": "none"}, "run_times": {"this_property": ["Our DFT code, r²SCAN single point with Bader charges (3 atoms, 4,864 k-points): 37 s on 4 vCPUs (Intel Xeon)."]}}